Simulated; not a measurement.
{"formula": "Pt3Sn", "space_group": "Pm-3m", "property": "surface energy and work function", "of": {"face": "(1 1 0)", "termination": "half a plane of PtSn, with 2 Pt at 1.42 Å beneath it as cut"}, "method": {"name": "r²SCAN on a slab", "program": "dft", "known_error": "In our r²SCAN tests, work functions were 0.2 eV too low on average and up to 0.7 (37 faces of 16 crystals), and five elements' mean surface energies within 21% of measurement; compounds' are untested."}, "notes": ["The surface stress is rough: in our test on one face of a metal, it went from 0.8 to 1.9 N/m with the mesh and the thickness.", "The cut leaves half of one plane on each side, and a face that ends in a whole plane can have very different values.", "The cut breaks 26.2 Pt–Pt (2.85 Å) and 26.2 Pt–Sn (2.85 Å) bonds per nm², for the two new faces together.", "The slab is bare and stoichiometric. A learned potential (PET-OMat) chose its cut and starting positions, from which r²SCAN relaxed it. A reconstruction may have been missed, and no other thickness was tried.", "The values leave out spin–orbit coupling."], "values": {"surface_energy_J_per_m2": 1.61, "work_function_eV": 4.92, "tensile_surface_stress_averaged_over_directions_N_per_m": 2.4, "outer_atoms_move_out_from_slab_middle_A": {"Pt": -0.19, "Sn": -0.1}}, "structure": {"cell": {"a": 4.025}, "sites": [["Pt", "3c", 0, 0.5, 0.5], ["Sn", "1a", 0, 0, 0]], "relaxed_in": "r²SCAN", "starting_structure": "a measured one from the Crystallography Open Database", "slab": {"atoms": 40, "thickness_A": 14.2, "surface_cell": {"a": 5.69, "b": 8.05, "gamma": 90.0}}}, "ground_state": {"method": "r²SCAN", "program": "dft", "energy_above_hull_meV_per_atom": 0, "magnetic_order": "none"}, "notes_on_the_results": {"notes": ["Another cut of this face gives 1.67 J/m², as the mean of its two sides.", "Another cut of this face gives 1.65 J/m².", "The remaining notes are on the crystal's structure and ground state.", "Spin–orbit coupling takes the ground state's density of states at the Fermi level from 0.30 to 0.37 per eV per atom."]}, "run_times": {"this_property": ["The learned potential PET-OMat, first guess at the structure, which DFT may not use (4 atoms): 11 s on 4 vCPUs (Intel Xeon).", "The learned potential PET-OMat, screening and relaxations of candidate slabs, 3 runs (at most 112 atoms): from 35 s (1 face) to 78 s (8 faces) on 16 vCPUs (AMD EPYC), summing to 2.5 min.", "r²SCAN relaxation in a fixed cell, 6 runs (cell with vacuum): from 45 s (28 atoms, 49 k-points, 4 steps) to 6.7 min (40 atoms, 35 k-points, 4 steps) on 16 vCPUs, summing to 18 min.", "r²SCAN single point, 5 runs (cell with vacuum): from 18 s (28 atoms, 100 k-points) to 84 s (40 atoms, 70 k-points) on 16 vCPUs (AMD EPYC), summing to 4.9 min.", "r²SCAN single point, 6 runs: from 33 s (4 atoms, 3,332 k-points) to 2.8 min (8 atoms, 1,610 k-points) on 4 vCPUs (Intel Xeon), summing to 8.6 min.", "Together these used 7.4 vCPU-hours.", "These runs were for 6 cuts of its faces together."]}}